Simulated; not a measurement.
{"formula": "HoHSe", "space_group": "P-6m2", "property": "relaxed structure and formation energy", "method": {"name": "r²SCAN", "program": "our DFT code", "known_error": "On compounds of trivalent lanthanides with 4f in the core in our tests, it missed measured volumes by 1.5% and five formation enthalpies by 0.1 eV per atom on average. Its competing phases and elements may have used one too. Put on one zero, their energies agreed within 0.13 meV per atom in nine of ten, but about one magnetic run in fifty ended in another state."}, "notes": ["A learned potential took the relaxation's first steps, and DFT finished it. No distortion of lower symmetry was looked for, except any that an order of spins or orbitals brings, so the crystal may be unstable against one.", "The hull is built from a list of measured and predicted phases of these elements, in the same method. Most of those were relaxed by a learned potential and then loosely by DFT, which in a few left the potential's cell as it was.", "The formation energy leaves out zero-point energy, which matters with so much hydrogen.", "Ho is calculated as trivalent, with its 4f electrons held in the core, so their moment and levels are left out. Its PAW file is pslibrary's, regenerated with an added f projector that was set by agreement with VASP.", "The gap in r²SCAN is usually too narrow, but the 4f levels that are left out, above all Pr's and Tb's, can really lie inside a wide gap, and make the real one narrower still."], "caution": "Some of these results are doubtful; see the notes after them.", "structure": {"cell": {"a": 3.803, "c": 3.885}, "sites": [["Ho", "1a", 0, 0, 0], ["H", "1c", "1/3", "2/3", 0], ["Se", "1f", "2/3", "1/3", 0.5]], "relaxed_in": "r²SCAN", "before_relaxation": {"source": "a calculated one from the Materials Project", "space_group": "P-6m2", "cell": {"a": 3.809, "c": 3.887}, "sites": [["Ho", "1a", 0, 0, 0], ["H", "1c", "1/3", "2/3", 0], ["Se", "1f", "2/3", "1/3", 0.5]]}}, "values": {"formation_energy_eV_per_atom": -1.664, "energy_above_hull_meV_per_atom": 0, "band_gap_eV": 2.02, "gap_is_direct": false, "least_direct_gap_eV": 2.38, "density_g_per_cm3": 8.36, "volume_Å3_per_atom": 16.22, "magnetic_order_without_4f_moments": "none", "dimensions_of_bonding": 3, "is_polar": false, "nearest_neighbours_Å": {"Ho–H": 2.2, "Ho–Se": 2.93}, "neighbours": {"Ho": "3 H at 2.20 Å and 6 Se at 2.93 Å", "H": "3 Ho at 2.20 Å", "Se": "6 Ho at 2.93 Å"}, "shortest_distances_of_other_pairs_Å": {"Ho–Ho": 3.8}, "lowest_mixture_of_other_formulas": [{"formula": "Ho2Se3", "space_group": "Fddd", "share_of_atoms": 0.556, "formation_energy_eV_per_atom": -2.188, "structure_is_from": "the Materials Project"}, {"formula": "HoH3", "space_group": "P-3c1", "share_of_atoms": 0.444, "formation_energy_eV_per_atom": -0.723, "structure_is_from": "the Materials Project"}], "energy_above_that_mixture_meV_per_atom": -127}, "notes_on_the_results": {"notes": ["The formation energy is relative to hcp Ho (with weak ferromagnetic 5d moments in r²SCAN; another order or stacking of that metal may lie slightly lower), H₂ molecules and trigonal Se.", "Learned potentials relaxed some other structures of this formula and put them higher, and DFT didn't calculate them, so one may still be lower. The nearest is in space group P6_3/mmc, and is estimated to lie about 25 meV per atom higher.", "The relaxed crystal is itself among the listed phases, one from the Materials Project, and the Materials Project or the COD lists a sample in its space group.", "Formation energies here have false steps from one lanthanide to the next. The energy above the hull mostly cancels these steps. These calculations overstate the lanthanides' contraction. In our r²SCAN tests against measured cells, insulators' volumes were typically 2% too large with Pr or Nd and 1 to 2% too small with Dy to Tm, against 0.5% too large with Y, La or Lu.", "No moments survive from a start with parallel spins.", "The band gap is indirect, from A to Γ. The least direct gap lies at A."]}, "run_times": {"relaxation_and_ground_state": ["Our DFT code, r²SCAN single point, 2 runs (3 atoms): 5 s (6×6×6 k-mesh, spin-polarised) and 5 s (10×10×10 k-mesh) on 4 vCPUs (AMD EPYC).", "Our DFT code, r²SCAN relaxation (3 atoms, 6×6×6 k-mesh, 6 steps): 7 s on 4 vCPUs (AMD EPYC).", "Our DFT code, r²SCAN single point with band energies, 2 runs (3 atoms, 6×6×6 k-mesh): 5 s (bands at 13 k-points) and 7 s (bands at 120 k-points) on 4 vCPUs (AMD EPYC).", "Together these used 1.9 vCPU-minutes."]}}